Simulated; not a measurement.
{"formula": "GaTeS3", "space_group": "P2_1/c", "property": "phonon spectrum", "method": {"name": "harmonic phonons by finite displacements in r²SCAN+rVV10", "program": "The DFT code for the forces and phonopy 4.13 for the interpolation, with our own scripts for the force constants and sums", "known_error": "In our tests of r²SCAN on insulators without moments, the highest optical frequency at Γ, without any longitudinal shift, was typically 1.3% from the measured one (91 crystals) and the entropy at 298 K 1.2% (62), with nine in ten within about 6 and 4%, but one soft polar mode was 30% too low."}, "notes": ["The force constants are from frozen waves at 8 distinct wavevectors, on a superlattice that is at least 13 Å across.", "The LO–TO splitting is from Born charges and ε∞ found by perturbation theory with r²SCAN.", "The sums over the modes are given whether or not the crystal survives to each temperature, and leave out anharmonicity and thermal expansion.", "An instability between the calculated wavevectors could be missed, as could a weak one to a uniform strain.", "The Debye temperature is that of a Debye spectrum with the same mean frequency, and can lie far from the usual one, which rests on the sound waves.", "Wavevectors q are in the reciprocal axes of the conventional cell.", "The values leave out spin–orbit coupling."], "caution": "Some of these results are doubtful; see the notes after them.", "values": {"has_imaginary_modes": false, "highest_frequency_cm-1": 411, "optical_frequencies_at_gamma_cm-1": [43, 44, 44, 55, 57, 61, 66, 69, 70, 78, 86, 88, 90, 92, 95, 99, 100, 105, 111, 117, 124, 124, 125, 128, 141, 144, 146, 147, 148, 166, 173, 184, 197, 290, 295, 295, 298, 305, 311, 312, 313, 317, 319, 333, 334, 344, 350, 351, 353, 355, 361, 361, 365, 370, 384, 408, 409], "frequencies_at_zone_boundary_cm-1": {"q = (0, 1/2, 0)": [24, 24, 26, 26, 46, 46, 58, 58, 62, 62, 72, 72, 81, 81, 87, 87, 93, 93, 102, 102, 107, 107, 120, 120, 127, 127, 139, 139, 141, 141, 160, 160, 174, 174, 195, 195, 293, 293, 296, 296, 310, 310, 312, 312, 318, 318, 341, 341, 347, 347, 356, 356, 361, 361, 365, 365, 379, 379, 408, 408], "q = (1/2, 0, 0)": [26, 33, 41, 46, 50, 50, 59, 59, 60, 66, 68, 79, 85, 88, 90, 93, 95, 99, 104, 105, 106, 109, 124, 127, 128, 130, 133, 142, 145, 149, 151, 151, 168, 176, 187, 193, 295, 296, 299, 300, 303, 310, 310, 314, 317, 317, 336, 336, 346, 347, 349, 354, 356, 360, 362, 364, 372, 390, 408, 411], "q = (1/2, 1/2, 0)": [33, 33, 43, 43, 50, 50, 60, 60, 61, 61, 80, 80, 84, 84, 91, 91, 97, 97, 104, 104, 107, 107, 127, 127, 128, 128, 141, 141, 142, 142, 155, 155, 173, 173, 190, 190, 296, 296, 298, 298, 307, 307, 312, 312, 317, 317, 338, 338, 345, 345, 352, 352, 360, 360, 362, 362, 381, 381, 409, 409], "q = (0, 0, 1/2)": [33, 33, 43, 43, 56, 56, 61, 61, 68, 68, 74, 74, 87, 87, 89, 89, 96, 96, 107, 107, 117, 117, 120, 120, 133, 133, 144, 144, 153, 153, 160, 160, 172, 172, 177, 177, 294, 294, 298, 298, 308, 308, 313, 313, 328, 328, 333, 333, 348, 348, 350, 350, 356, 356, 360, 360, 397, 397, 399, 399], "q = (1/2, 0, 1/2)": [33, 33, 43, 43, 49, 49, 60, 60, 66, 66, 79, 79, 85, 85, 93, 93, 97, 97, 102, 102, 111, 111, 117, 117, 133, 133, 141, 141, 148, 148, 158, 158, 170, 170, 172, 172, 290, 290, 294, 294, 306, 306, 312, 312, 323, 323, 334, 334, 345, 345, 353, 353, 356, 356, 366, 366, 397, 397, 399, 399], "q = (1/2, 1/2, 1/2)": [36, 36, 44, 44, 48, 48, 61, 61, 63, 63, 78, 78, 84, 84, 90, 90, 97, 97, 106, 106, 109, 109, 119, 119, 136, 136, 138, 138, 150, 150, 156, 156, 169, 169, 174, 174, 290, 290, 294, 294, 308, 308, 310, 310, 325, 325, 327, 327, 347, 347, 351, 351, 359, 359, 366, 366, 396, 396, 399, 399], "q = (0, 1/2, 1/2)": [38, 38, 44, 44, 55, 55, 57, 57, 67, 67, 76, 76, 78, 78, 88, 88, 104, 104, 109, 109, 113, 113, 122, 122, 136, 136, 140, 140, 155, 155, 157, 157, 172, 172, 175, 175, 294, 294, 298, 298, 311, 311, 312, 312, 329, 329, 329, 329, 347, 347, 348, 348, 359, 359, 362, 362, 397, 397, 399, 399]}, "dispersion_cm-1": {"(ζ, 0, 0)": {"ζ = 0": [0, 0, 0, 43, 44, 44, 55, 57, 61, 66, 70, 78, 82, 87, 89, 90, 92, 95, 99, 105, 105, 111, 117, 124, 124, 125, 131, 143, 144, 146, 148, 150, 166, 173, 184, 197, 295, 295, 296, 297, 305, 311, 313, 313, 317, 319, 333, 334, 344, 350, 351, 355, 356, 361, 361, 365, 370, 384, 408, 409], "ζ = 1/4*": [18, 23, 31, 42, 44, 50, 54, 55, 61, 65, 68, 77, 84, 86, 87, 93, 95, 98, 101, 101, 107, 110, 122, 123, 125, 130, 134, 142, 146, 146, 149, 149, 167, 174, 185, 191, 294, 295, 298, 299, 304, 310, 311, 314, 317, 318, 334, 336, 344, 349, 350, 354, 354, 356, 362, 363, 372, 386, 408, 410], "ζ = 1/2": [26, 33, 41, 46, 50, 50, 59, 59, 60, 66, 68, 79, 85, 88, 90, 93, 95, 99, 104, 105, 106, 109, 124, 127, 128, 130, 133, 142, 145, 149, 151, 151, 168, 176, 187, 193, 295, 296, 299, 300, 303, 310, 310, 314, 317, 317, 336, 336, 346, 347, 349, 354, 356, 360, 362, 364, 372, 390, 408, 411]}, "(0, ζ, 0)": {"ζ = 0": [0, 0, 0, 43, 44, 49, 55, 57, 61, 66, 69, 70, 81, 86, 89, 90, 92, 95, 100, 100, 105, 111, 117, 124, 124, 128, 133, 141, 144, 147, 148, 166, 173, 174, 194, 197, 290, 295, 296, 297, 307, 311, 312, 313, 317, 319, 334, 344, 350, 350, 353, 355, 361, 361, 365, 370, 370, 384, 408, 409], "ζ = 1/4*": [12, 14, 22, 38, 40, 51, 55, 59, 61, 65, 70, 72, 81, 84, 87, 89, 93, 93, 101, 101, 106, 109, 118, 122, 124, 129, 136, 140, 143, 144, 154, 165, 173, 174, 194, 197, 291, 295, 295, 297, 308, 312, 312, 313, 317, 319, 336, 345, 347, 349, 354, 356, 361, 361, 365, 367, 374, 382, 408, 409], "ζ = 1/2": [24, 24, 26, 26, 46, 46, 58, 58, 62, 62, 72, 72, 81, 81, 87, 87, 93, 93, 102, 102, 107, 107, 120, 120, 127, 127, 139, 139, 141, 141, 160, 160, 174, 174, 195, 195, 293, 293, 296, 296, 310, 310, 312, 312, 318, 318, 341, 341, 347, 347, 356, 356, 361, 361, 365, 365, 379, 379, 408, 408]}, "(0, 0, ζ)": {"ζ = 0": [0, 0, 0, 43, 44, 44, 55, 57, 61, 66, 70, 78, 79, 86, 89, 90, 92, 95, 99, 102, 105, 111, 117, 124, 124, 125, 131, 144, 145, 146, 148, 150, 166, 173, 184, 197, 295, 295, 297, 299, 305, 311, 312, 313, 319, 323, 333, 334, 344, 350, 351, 353, 355, 361, 361, 368, 370, 384, 408, 409], "ζ = 1/4*": [1, 20, 36, 39, 48, 54, 56, 63, 66, 68, 74, 76, 82, 85, 85, 88, 98, 98, 102, 104, 109, 112, 120, 121, 126, 131, 133, 146, 149, 149, 153, 155, 166, 169, 181, 183, 294, 295, 297, 300, 305, 311, 312, 313, 322, 328, 330, 336, 346, 348, 351, 353, 354, 357, 360, 363, 381, 387, 405, 408], "ζ = 1/2": [33, 33, 43, 43, 56, 56, 61, 61, 68, 68, 74, 74, 87, 87, 89, 89, 96, 96, 107, 107, 117, 117, 120, 120, 133, 133, 144, 144, 153, 153, 160, 160, 172, 172, 177, 177, 294, 294, 298, 298, 308, 308, 313, 313, 328, 328, 333, 333, 348, 348, 350, 350, 356, 356, 360, 360, 397, 397, 399, 399]}}, "density_of_states": {"bin_width_cm-1": 25, "percent_of_modes": [1, 7, 10, 11, 11, 9, 8, 3, 0, 0, 0, 7, 9, 8, 10, 3, 3]}, "mean_frequency_cm-1": 197, "mean_frequency_by_element_cm-1": {"Ga": 181, "Te": 108, "S": 233}, "debye_temperature_of_the_mean_frequency_K": 379, "widest_gap_cm-1": 93, "branch_groups": [{"branches": 36, "range_cm-1": [0, 197], "kinetic_energy_percent": {"S": 47, "Te": 30, "Ga": 23}}, {"branches": 24, "range_cm-1": [290, 411], "kinetic_energy_percent": {"S": 79, "Ga": 15}}], "zero_point_energy_meV_per_atom": 36.7, "vibrational_free_energy_meV_per_atom": {"50 K": 36, "100 K": 31, "200 K": 11, "298 K": -19, "600 K": -152, "1000 K": -388}, "vibrational_entropy_J_per_K_mol_atoms": {"50 K": 5.2, "100 K": 12.8, "200 K": 24.9, "298 K": 33.6, "600 K": 50.1, "1000 K": 62.6}, "isochoric_heat_capacity_J_per_K_mol_atoms": {"50 K": 8.0, "100 K": 14.2, "200 K": 20.4, "298 K": 22.6, "600 K": 24.3, "1000 K": 24.7}, "isochoric_specific_heat_at_298_K_J_per_g_K": 0.385, "mean_on_site_force_constant_N_per_m": {"Ga": 192, "Te": 143, "S": 129}, "rms_displacement_along_one_axis_at_298_K_Å": null, "rms_displacement_along_one_axis_at_0_K_Å": null, "rms_displacement_by_axis_at_298_K_Å": null}, "structure": {"cell": {"a": 6.898, "b": 11.796, "c": 6.855, "beta": 115.7}, "sites": [["Ga", "4e", 0.0984, 0.2242, 0.4618], ["Te", "4e", 0.2452, 0.5154, 0.6811], ["S", "4e", 0.1262, 0.7401, 0.8815], ["S", "4e", 0.2479, 0.0468, 0.5145], ["S", "4e", 0.38, 0.1484, 0.0781]], "relaxed_in": "r²SCAN+rVV10", "starting_structure": "a calculated one from the Alexandria database"}, "ground_state": {"method": "r²SCAN+rVV10", "program": "dft", "energy_above_hull_meV_per_atom": 53, "magnetic_order": "none"}, "notes_on_the_results": {"notes": ["No mode is imaginary at the wavevectors that were calculated. Between them the interpolation dips to 9i cm⁻¹ in a few modes, which is probably its own error. Calculated directly at q = (0, 0, 1/5), where it gave 8i, the lowest mode is 19 cm⁻¹.", "The optical frequencies at Γ are without the shift of the longitudinal modes, which takes none above the highest.", "The zone's boundary is listed only where a wave doubles the cell. The softest mode there has 43% of its kinetic energy on Te, 33% on S and 24% on Ga.", "The displacements are unsettled and may be far off, and the sums at 50 to 200 K are less sure than the rest, since they rest on the longest waves, which the interpolation makes too soft.", "The dispersion's lines are in the reciprocal axes of the conventional cell, and run from Γ up to the wave that doubles the primitive cell. A point with * is interpolated, which is least sure for the lowest branches, and can make a real mode imaginary. At ζ = 0 the longitudinal modes have their shift for that direction. Here the interpolation may well make the lowest modes too soft.", "The remaining notes are on the crystal's structure and ground state.", "In r²SCAN+rVV10, a gap as narrow as this crystal's is often half the real one, or less."]}, "run_times": {"this_property": ["r²SCAN+rVV10 single point, 156 runs: from 19 s (20 atoms, 128 k-points) to 5.9 min (100 atoms, 24 k-points) on 16 vCPUs, summing to 3.3 h.", "r²SCAN DFPT permittivity and Born charges with their ground state (20 atoms, 90 k-points, 270-point k-mesh for the density and further k-points of its own for the field's response): 3.0 min on 16 vCPUs (AMD EPYC).", "phonopy, phonon spectrum and thermal properties from given force constants (20 atoms): 6 s on 4 vCPUs (AMD EPYC).", "phonopy, phonon density of states from given force constants (20 atoms): 3 s on 4 vCPUs (AMD EPYC).", "phonopy, phonon dispersion from given force constants (20 atoms): 2 s on 4 vCPUs (AMD EPYC).", "Together these used 53 vCPU-hours."]}}